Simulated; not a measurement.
{"formula": "YCu6Zn6", "space_group": "Immm", "property": "electric field gradients and quadrupole couplings", "method": {"name": "r²SCAN", "program": "dft", "known_error": "In our tests on 74 crystals, 83 quadrupole couplings of various elements lay typically 10% from the measured ones, and within 25% four times in five, though small ones can be far off."}, "notes": ["The gradients are for atoms at rest. Vzz is the tensor's principal value of largest size. A coupling is the size of eQVzz/h, for the isotope's tabulated quadrupole moment Q (Stone, IAEA, INDC(NDS)-0833, 2021). A site's number counts its element's sites in the structure's order."], "caution": "Some of these results are doubtful; see the notes after them.", "values": {"sites": {"Y": {"Vzz_1e21_V_per_m2": 4.14, "asymmetry": 0.19}, "Cu1": {"Vzz_1e21_V_per_m2": -3.82, "asymmetry": 0.16, "Vzz_axis": "along c", "isotope": "63Cu", "quadrupole_coupling_size_MHz": 20.3, "highest_NQR_line_MHz": 10.2}, "Cu2": {"Vzz_1e21_V_per_m2": 2.49, "asymmetry": 0.94, "Vzz_axis": "at 83° to its shortest bond (to Cu)", "isotope": "63Cu", "quadrupole_coupling_size_MHz": 13.2, "highest_NQR_line_MHz": 7.53}, "Zn1": {"Vzz_1e21_V_per_m2": -1.67, "asymmetry": 0.12, "isotope": "67Zn", "quadrupole_coupling_size_MHz": 4.93, "highest_NQR_line_MHz": 1.47}, "Zn2": {"Vzz_1e21_V_per_m2": 3.3, "asymmetry": 0.49, "isotope": "67Zn", "quadrupole_coupling_size_MHz": 9.73, "highest_NQR_line_MHz": 2.8}, "Zn3": {"Vzz_1e21_V_per_m2": -5.17, "asymmetry": 0.37, "isotope": "67Zn", "quadrupole_coupling_size_MHz": 15.2, "highest_NQR_line_MHz": 4.46}}}, "structure": {"cell": {"a": 4.855, "b": 8.561, "c": 8.687}, "sites": [["Y", "2a", 0, 0, 0], ["Cu", "4h", 0, 0.2757, 0.5], ["Cu", "8k", 0.25, 0.25, 0.25], ["Zn", "4g", 0, 0.3484, 0], ["Zn", "4i", 0, 0, 0.352], ["Zn", "4j", 0.5, 0, 0.2093]], "relaxed_in": "r²SCAN", "starting_structure": "a calculated one from the Alexandria database"}, "ground_state": {"method": "r²SCAN", "program": "dft", "energy_above_hull_meV_per_atom": 20, "magnetic_order": "none"}, "notes_on_the_results": {"notes": ["At Cu2, a coarser mesh of k-points changes the gradient by 6%.", "By Löwdin's projections, Cu1's d orbitals hold 9.79 electrons, and dxy + dx²−y² − (dxz + dyz)/2 − dz² is 0.00, with z along the axis of Vzz; Cu2's d orbitals hold 9.79 electrons, and dxy + dx²−y² − (dxz + dyz)/2 − dz² is −0.01, with z along the axis of Vzz. These counts move charge from anions to cations, so they compare only between sites with like neighbours, and to about 0.03 electron. A positive imbalance makes Vzz more positive, but uneven p orbitals, which aren't counted, often outweigh it.", "At Y, Zn1, Zn2 and Zn3, a coarser mesh of k-points may change the gradient by up to a quarter, or by 0.04 × 10²¹ V/m² where it is small.", "Where the asymmetry is near 1, Vzz's sign and axis say little."]}, "run_times": {"this_property": ["r²SCAN single point with electric field gradients, 2 runs (13 atoms): 13 s (500 k-points) and 30 s (1,215 k-points) on 16 vCPUs (AMD EPYC).", "r²SCAN single point (13 atoms, 500 k-points): 21 s on 16 vCPUs (AMD EPYC).", "Together these used 17 vCPU-minutes."]}}